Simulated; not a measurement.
{"formula": "Cs2AlP3O10", "space_group": "P2_1/c", "property": "spin–orbit splittings at the band edges", "method": {"name": "r²SCAN with spin–orbit coupling", "program": "dft", "known_error": "In our tests on 11 semiconductors with no atom heavier than tellurium, r²SCAN's split-off energies were typically 5% under the measured ones (in Carrier and Wei, arXiv:cond-mat/0403409), while its gaps are usually too narrow, and its spin splittings have had only one test against measurement (Sakano et al., arXiv:1205.3005)."}, "notes": ["The bands, and so the gap, were made self-consistent with spin–orbit coupling, with no atom moved.", "The crystal has an inversion, which with time reversal keeps every level twofold, so no band's spins are split.", "Coordinates of k are in the reciprocal axes of the conventional cell.", "The remaining notes are on the crystal's structure and ground state.", "The gap in r²SCAN is typically 20 to 30% too narrow, by our tests."], "values": {"r²SCAN_gap_without_the_coupling_eV": 5.48, "r²SCAN_gap_with_the_coupling_eV": 5.48, "valence_top_at": "zone-boundary point k = (0.5, 0, 0)", "conduction_bottom_at": "Γ", "valence_spin_splitting_meV": 0, "valence_spin_splitting_coefficient_α_eV_Å": 0, "conduction_spin_splitting_meV": 0, "conduction_spin_splitting_coefficient_α_eV_Å": 0}, "structure": {"cell": {"a": 12.343, "b": 9.024, "c": 9.446, "beta": 94.89}, "sites": [["Cs", "4e", 0.0409, 0.1078, 0.24], ["Cs", "4e", 0.3549, 0.1218, 0.9968], ["Al", "4e", 0.3527, 0.6493, 0.8545], ["P", "4e", 0.1957, 0.7108, 0.5662], ["P", "4e", 0.2406, 0.0304, 0.5757], ["P", "4e", 0.4515, 0.5827, 0.1778], ["O", "4e", 0.0829, 0.6513, 0.5497], ["O", "4e", 0.1749, 0.161, 0.6079], ["O", "4e", 0.1823, 0.6163, 0.1205], ["O", "4e", 0.2522, 0.7205, 0.4294], ["O", "4e", 0.2687, 0.6353, 0.6824], ["O", "4e", 0.2723, 0.0146, 0.4255], ["O", "4e", 0.3515, 0.0362, 0.6782], ["O", "4e", 0.4361, 0.6899, 0.2978], ["O", "4e", 0.4437, 0.6531, 0.0323], ["O", "4e", 0.4483, 0.5089, 0.7828]], "relaxed_in": "r²SCAN", "starting_structure": "a measured one from the Crystallography Open Database"}, "ground_state": {"method": "r²SCAN", "program": "dft", "energy_above_hull_meV_per_atom": 0, "magnetic_order": "none"}, "notes_on_the_results": {"notes": ["Without the coupling, neither edge is a threefold level that lies clear of the other bands, so no split-off energy is given."]}, "run_times": {"this_property": ["r²SCAN+SOC single point with band energies (64 atoms, 12 k-points, with a search for the band edges over many further k-points): 62 s on 16 vCPUs (AMD EPYC)."]}}